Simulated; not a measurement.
{"formula": "Cs2CrCl4F2", "space_group": "C2/m", "property": "effective masses", "method": {"name": "r²SCAN+U+rVV10 without spin–orbit coupling or phonons, as the bare bands' conductivity masses, averaged over each edge's carriers at 300 K", "program": "The DFT code and BoltzTraP2 26.3.1"}, "notes": ["A carrier's mass is the harmonic mean over directions.", "The distance to the next band is the least at one k-point, among the states within 0.1 eV of the edge.", "A density-of-states mass is that of one band with both spins which would hold as many carriers.", "The moments are held in their order, which a real crystal may have lost at 300 K. Another order, even of nearly the same energy, can halve or double a heavy mass.", "These masses can depend strongly on the U, and with the same U two codes differed by a quarter in one of our tests. Real carriers in such a crystal may hop as small polarons, which are left out.", "Coordinates of k are in the reciprocal axes of the conventional cell.", "The remaining notes are on the crystal's structure and ground state.", "In our tests on five chlorides and bromides, the gap in r²SCAN with a U was up to 1.5 eV too narrow. We have tested no fluoride, whose gap may be several eV too narrow.", "r²SCAN+U+rVV10 can choose the wrong magnetic order, or give one to a crystal that really has none."], "caution": "Some of these results are doubtful; see the notes after them.", "structure": {"cell": {"a": 11.605, "b": 6.987, "c": 5.718, "beta": 100.99}, "sites": [["Cs", "4i", 0.3302, 0, 0.6643], ["Cr", "2a", 0, 0, 0], ["Cl", "8j", 0.09, 0.2351, 0.8129], ["F", "4i", 0.1237, 0, 0.2431]], "relaxed_in": "r²SCAN+U+rVV10 (U = 1 eV on Cr)", "starting_structure": "a calculated one from the Alexandria database"}, "values": {"electron_mass_mₑ": 9.8, "electron_masses_by_direction_mₑ": {"at 7° from c": 5.1, "at 7° from the normal to the bc plane": 13, "along b": 32}, "electron_density_of_states_mass_mₑ": 5.3, "effective_density_of_conduction_states_at_300_K_per_cm3": 3.1e+20, "conduction_bottom_at": "Γ", "distance_to_the_next_conduction_band_of_its_spin_eV": 1.75, "distance_to_the_conduction_bottom_of_the_other_spin_eV": 1.71, "hole_mass_mₑ": 3.6, "hole_masses_by_direction_mₑ": {"along b": 2.1, "at 28° from the normal to the ab plane": 4.6, "at 4° from [10−1]": 6.8}, "hole_density_of_states_mass_mₑ": 4.4, "effective_density_of_valence_states_at_300_K_per_cm3": 2.3e+20, "valence_top_at": "zone-boundary point k = (1, 0, 0)", "distance_to_the_next_valence_band_of_its_spin_eV": 0.08, "distance_to_the_valence_top_of_the_other_spin_eV": 0.02}, "ground_state": {"method": "r²SCAN+U+rVV10", "program": "dft", "energy_above_hull_meV_per_atom": 84, "magnetic_order": "ferromagnetic", "kind_of_order_is_decided_in_this_method": false}, "notes_on_the_results": {"notes": ["HSE06 puts the valence top at Γ, so the holes' masses may differ from these.", "The gap of these bands, 0.59 eV, is well under HSE06's, 1.87, but HSE06 can overstate the gaps of such compounds, so either may be the nearer.", "The real crystal may be a metal, without these band edges.", "The remaining notes are on the crystal's structure and ground state.", "The magnetic order is undecided, since the lowest states are too close to rank with confidence.", "The gap depends on the order: in r²SCAN+U+rVV10 and on the same k-points, another state, with opposed spins and no net moment, has a gap that is 0.06 eV wider."], "on_the_method": {"known_error": "We have no test on magnets or on bands as narrow as its electrons' and holes', whose masses depend strongly on the functional and the U, and whose real carriers often hop as small polarons."}}, "run_times": {"this_property": ["r²SCAN+U+rVV10 single point with band energies, 5 runs (9 atoms, 252 k-points, spin-polarised): from 13 s (bands at 210 k-points) to 52 s (bands at 320 k-points) on 16 vCPUs (Intel Xeon), summing to 2.5 min.", "BoltzTraP2, band interpolation and Boltzmann transport (9 atoms, 8 bands, 536 irreducible k-points): 6 s on 4 vCPUs (AMD EPYC).", "Together these used 40 vCPU-minutes."]}}